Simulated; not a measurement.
{"formula": "BaHgO2", "space_group": "P6_322", "property": "spin–orbit splittings at the band edges", "method": {"name": "r²SCAN with spin–orbit coupling", "program": "dft", "known_error": "In our tests on 11 semiconductors with no atom heavier than tellurium, r²SCAN's split-off energies were typically 5% under the measured ones (in Carrier and Wei, arXiv:cond-mat/0403409), while its gaps are usually too narrow, and its spin splittings have had only one test against measurement (Sakano et al., arXiv:1205.3005)."}, "notes": ["The bands, and so the gap, were made self-consistent with spin–orbit coupling, with no atom moved.", "Coordinates of k are in the reciprocal axes of the conventional cell.", "The remaining notes are on the crystal's structure and ground state.", "A real form can lie above another if it is made at high pressure or temperature. DFT can also misrank two forms, as r²SCAN puts rutile above anatase, and hcp Co above bcc.", "The gap in r²SCAN is typically 20 to 30% too narrow, by our tests."], "structure": {"cell": {"a": 6.843, "c": 12.529}, "sites": [["Ba", "2a", 0, 0, 0], ["Ba", "4f", "1/3", "2/3", 0.0334], ["Hg", "6h", 0.8254, 0.6508, 0.25], ["O", "12i", 0.0377, 0.3509, 0.6109]], "relaxed_in": "r²SCAN", "starting_structure": "a calculated one from the Materials Project"}, "values": {"r²SCAN_gap_without_the_coupling_eV": 2.82, "r²SCAN_gap_with_the_coupling_eV": 2.77, "valence_top_at": "near k = (0, 0, 0.33)", "conduction_bottom_at": "Γ", "valence_spin_splitting_meV": 50, "valence_spin_splitting_coefficient_α_eV_Å": 0.58, "conduction_spin_splitting_meV": 0, "conduction_spin_splitting_coefficient_α_eV_Å": "under 0.05"}, "ground_state": {"method": "r²SCAN", "program": "dft", "energy_above_hull_meV_per_atom": 48, "magnetic_order": "none"}, "notes_on_the_results": {"notes": ["Without the coupling, neither edge is a threefold level that lies clear of the other bands, so no split-off energy is given.", "Spins at the valence edge: the band's two branches lie 50 meV apart. The edge lies 0.084 Å⁻¹ from A, where time reversal makes them meet, and 19 meV higher than the band there. Near A they part by 2αk, with a linear coefficient α of 0.58 eV Å along [0 0 1] and next to nothing across it. The spins keep mostly to one axis, along [0 0 1]. Their component along it makes up 100% of their squared length, with each direction of k weighted by its splitting squared. Rashba's pattern makes up 0% of the spins' squared length, with the same weights.", "Spins at the conduction edge: the band's two branches lie within 1 meV of each other. Near Γ they have no splitting that is linear in k, or one with a coefficient under 0.05 eV Å. The fit gives about 0.046, which is too small to be resolved here.", "The remaining notes are on the crystal's structure and ground state.", "The crystal lies 48 meV per atom above another structure of this formula, one from the Materials Project in space group R-3m."]}, "run_times": {"this_property": ["r²SCAN+SOC single point with band energies (24 atoms, 32 k-points, with a search for the band edges over many further k-points): 2.0 min on 16 vCPUs (AMD EPYC)."]}}